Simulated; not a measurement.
{"material": "amorphous Ta₀.₇Zr₀.₃O₂.₃₅ on Ge", "family": "amorphous insulators on silicon, germanium and other cubic channels", "design": {"channel": "Ge", "host": "Ta", "guest": "Zr", "share": 0.3, "nitrogen": 0}, "what": "one periodic stack of amorphous Ta₀.₇Zr₀.₃O₂.₃₅ and Ge(001), with two interfaces", "formula": "Ta26Zr11Ge88O103", "method": "A stack is periodic, with two abrupt interfaces on Ge(001), and has no native oxide, interlayer, hydrogen or fixed charge. The insulator has just enough extra anions to take the electrons of the faces' cut bonds. The insulator was melted and quenched between the faces by the learned potential PET-MAD, with every mass set to 25 u, under restraints that keep the channel whole, its back bonds free of anions, the anions apart and the film unpolarised. Then r²SCAN relaxed it for up to about eight steps at one k-point, with the channel's inner planes held, and lined up the two sides by the potentials at their atoms. The insulator's edges are medians over 6 cells of the glass alone, which PET-MAD quenched and r²SCAN relaxed. They are from PBE0 with 1/ε∞ of exact exchange, in one snapshot of PET-MAD's zero-point and 300 K vibrations. The channel's edges are HSE06's at r²SCAN's lattice, with the valence edge raised as spin–orbit coupling raises r²SCAN's. The code is our DFT code, but for the channel's lattice and spin–orbit shift and the glass's ε∞, which are VASP's.", "check_against_measurements": {"summary": "This method failed its check, against internal photoemission from one group on 12 channels and photoemission from seven groups on silicon. Between channels, a change in the insulator's conduction edge over the channel's valence edge was 0.68 eV off (root mean square), where 0.5 was allowed and predicting no change gives 0.70. A change of insulator was 0.69 eV off for electrons, against 0.64, and 0.87 for holes, against 0.92. Without silica, both were about twice as far off as predicting no change. Against internal photoemission, the conduction edges of insulators other than silica lay 0.5 eV too low on silicon, on average, and 0.5 eV too high on germanium. Barriers for holes were 0.7 eV too high on average, and Al₂O₃'s and HfO₂'s on silicon 0.9 to 2.3 eV too high. Nine of the alloy channels weren't compared, SiGe among them. The channel's gap, which the barrier for electrons subtracts, is unchecked, as are the density, the permittivity and the bonds.", "properties": {}}, "caveats": ["The potential feels no long-range field, and it sets where the ions near the interface end up, and so the interface's dipole. Melting eight pairs again in r²SCAN moved their mean barriers by up to 0.7 eV, and the standard errors leave that out.", "A stack has a gap if r²SCAN gives it over 0.3 eV at its one k-point. The others are averaged in, and the mean is unsound if they are the majority.", "By our own rule, a cell is partly crystallised if its cations' strongest Bragg peak is over half a perfect crystal's. Glassy ones have 0.15 to 0.4 of it, and some lie between.", "The hybrid's gaps of these glasses can miss those of real films by about 2 eV either way. Silica's is 9.9 eV against a measured 8.9 (Afanas'ev and Stesmans, 2000)."], "this_stack": {"electron_barrier_ev": 1.623, "hole_barrier_ev": 3.304, "r2scan_gap_at_one_k_point_ev": 0.576}, "mean_of_all_stacks": {"electron_barrier_ev": 1.791, "hole_barrier_ev": 3.133, "percent_with_a_gap": 90.0}, "partly_crystallised": false, "strongest_bragg_peak_of_the_cations": 0.247, "mean_atom_of_the_channel_faces": {"bonds_to_insulator_anions": 2.062, "bonds_to_insulator_cations": 0.0, "bonds_along_the_face": 0.0, "share_with_under_four_bonds": 0.062}, "largest_force_left_ev_angstrom": 0.103, "quench_ps": 13.8, "structure_from_learned_potential": {"lattice_angstrom": [[11.361, 0.0, 0.0], [0.0, 11.361, 0.0], [0.0, 0.0, 33.961]], "sites_fractional": [["Ge", 0.9558, 0.9581, 0.4191], ["Ge", 0.2464, 0.2648, 0.4203], ["Ge", 0.9992, 0.4719, 0.4224], ["Ge", 0.2795, 0.7719, 0.4121], ["Ge", 0.4775, 0.9863, 0.4196], ["Ge", 0.7735, 0.2821, 0.4179], ["Ge", 0.5238, 0.5614, 0.4235], ["Ge", 0.7482, 0.7512, 0.4105], ["Ge", 0.12, 0.3695, 0.3739], ["Ge", 0.3716, 0.1321, 0.3794], ["Ge", 0.1201, 0.8754, 0.378], ["Ge", 0.3882, 0.6345, 0.3717], ["Ge", 0.6209, 0.3939, 0.3821], ["Ge", 0.8707, 0.1237, 0.3789], ["Ge", 0.62, 0.8837, 0.375], ["Ge", 0.8857, 0.6176, 0.3788], ["Ge", 0.9963, 0.2435, 0.3345], ["Ge", 0.2473, 0.0044, 0.3366], ["Ge", 0.0021, 0.7472, 0.3356], ["Ge", 0.2519, 0.501, 0.3356], ["Ge", 0.5025, 0.2561, 0.3382], ["Ge", 0.7492, 0.0045, 0.3349], ["Ge", 0.5065, 0.7573, 0.3315], ["Ge", 0.7515, 0.5014, 0.3363], ["Ge", 0.125, 0.125, 0.2927], ["Ge", 0.375, 0.375, 0.2927], ["Ge", 0.125, 0.625, 0.2927], ["Ge", 0.375, 0.875, 0.2927], ["Ge", 0.625, 0.125, 0.2927], ["Ge", 0.875, 0.375, 0.2927], ["Ge", 0.625, 0.625, 0.2927], ["Ge", 0.875, 0.875, 0.2927], ["Ge", 0.0, 0.0, 0.2509], ["Ge", 0.25, 0.25, 0.2509], ["Ge", 0.0, 0.5, 0.2509], ["Ge", 0.25, 0.75, 0.2509], ["Ge", 0.5, 0.0, 0.2509], ["Ge", 0.75, 0.25, 0.2509], ["Ge", 0.5, 0.5, 0.2509], ["Ge", 0.75, 0.75, 0.2509], ["Ge", 0.125, 0.375, 0.2091], ["Ge", 0.375, 0.125, 0.2091], ["Ge", 0.125, 0.875, 0.2091], ["Ge", 0.375, 0.625, 0.2091], ["Ge", 0.625, 0.375, 0.2091], ["Ge", 0.875, 0.125, 0.2091], ["Ge", 0.625, 0.875, 0.2091], ["Ge", 0.875, 0.625, 0.2091], ["Ge", 0.0, 0.25, 0.1673], ["Ge", 0.25, 0.0, 0.1673], ["Ge", 0.0, 0.75, 0.1673], ["Ge", 0.25, 0.5, 0.1673], ["Ge", 0.5, 0.25, 0.1673], ["Ge", 0.75, 0.0, 0.1673], ["Ge", 0.5, 0.75, 0.1673], ["Ge", 0.75, 0.5, 0.1673], ["Ge", 0.125, 0.125, 0.1254], ["Ge", 0.375, 0.375, 0.1254], ["Ge", 0.125, 0.625, 0.1254], ["Ge", 0.375, 0.875, 0.1254], ["Ge", 0.625, 0.125, 0.1254], ["Ge", 0.875, 0.375, 0.1254], ["Ge", 0.625, 0.625, 0.1254], ["Ge", 0.875, 0.875, 0.1254], ["Ge", 0.0007, 0.9992, 0.0831], ["Ge", 0.2528, 0.242, 0.0831], ["Ge", 0.9996, 0.4994, 0.0826], ["Ge", 0.2481, 0.752, 0.0827], ["Ge", 0.5046, 0.9996, 0.08], ["Ge", 0.7535, 0.2496, 0.0833], ["Ge", 0.4956, 0.5062, 0.0863], ["Ge", 0.7602, 0.7441, 0.0802], ["Ge", 0.118, 0.3607, 0.044], ["Ge", 0.3715, 0.1169, 0.0376], ["Ge", 0.1336, 0.881, 0.0394], ["Ge", 0.3726, 0.6232, 0.0425], ["Ge", 0.6265, 0.3921, 0.047], ["Ge", 0.857, 0.1005, 0.0421], ["Ge", 0.6447, 0.8783, 0.0358], ["Ge", 0.8988, 0.6317, 0.0354], ["Ge", 0.9966, 0.2217, 0.0044], ["Ge", 0.2729, 0.9751, 0.9876], ["Ge", 0.022, 0.7839, 0.9845], ["Ge", 0.267, 0.4668, 0.0063], ["Ge", 0.4915, 0.2706, 0.0078], ["Ge", 0.78, 0.9405, 0.9779], ["Ge", 0.4867, 0.7637, 0.0016], ["Ge", 0.7339, 0.5288, 0.9984], ["O", 0.7574, 0.3823, 0.7506], ["Ta", 0.9806, 0.054, 0.6984], ["O", 0.3029, 0.6701, 0.8171], ["O", 0.7521, 0.6289, 0.8094], ["Ta", 0.4092, 0.8197, 0.6323], ["Zr", 0.7068, 0.0232, 0.8918], ["Ta", 0.7651, 0.2312, 0.6388], ["O", 0.3388, 0.8079, 0.7611], ["O", 0.1872, 0.1444, 0.8485], ["Zr", 0.8312, 0.0042, 0.7928], ["O", 0.7736, 0.0801, 0.9499], ["Ta", 0.1881, 0.8594, 0.9004], ["O", 0.1877, 0.1827, 0.4608], ["O", 0.2772, 0.6324, 0.5196], ["O", 0.3214, 0.7116, 0.5965], ["O", 0.5353, 0.0555, 0.4623], ["Ta", 0.2537, 0.3129, 0.5646], ["O", 0.106, 0.9475, 0.7001], ["O", 0.5738, 0.1313, 0.8773], ["Ta", 0.358, 0.139, 0.7755], ["O", 0.404, 0.9987, 0.8066], ["Ta", 0.168, 0.5762, 0.844], ["O", 0.5067, 0.7468, 0.8142], ["O", 0.3093, 0.3904, 0.4416], ["O", 0.9773, 0.1349, 0.8007], ["Ta", 0.8994, 0.128, 0.5464], ["Ta", 0.6145, 0.1541, 0.501], ["Ta", 0.0656, 0.3013, 0.6544], ["O", 0.408, 0.2367, 0.8231], ["O", 0.2888, 0.5073, 0.8773], ["O", 0.6719, 0.3306, 0.6111], ["O", 0.838, 0.7622, 0.8592], ["O", 0.4578, 0.5507, 0.9364], ["O", 0.7294, 0.6728, 0.6757], ["Ta", 0.3527, 0.8439, 0.8224], ["O", 0.8869, 0.3718, 0.4385], ["O", 0.0933, 0.489, 0.4634], ["O", 0.0109, 0.013, 0.5451], ["O", 0.4857, 0.0949, 0.5356], ["Ta", 0.4032, 0.6919, 0.5496], ["O", 0.8655, 0.7151, 0.7492], ["O", 0.223, 0.5063, 0.9586], ["O", 0.9317, 0.9158, 0.9851], ["O", 0.1971, 0.0492, 0.7735], ["Zr", 0.6892, 0.4633, 0.8032], ["O", 0.1381, 0.3423, 0.6042], ["O", 0.7355, 0.8519, 0.7931], ["O", 0.5861, 0.2062, 0.9718], ["O", 0.7462, 0.8324, 0.6187], ["Ta", 0.719, 0.7512, 0.7235], ["O", 0.1542, 0.3815, 0.6913], ["O", 0.996, 0.2186, 0.515], ["O", 0.6868, 0.6347, 0.9622], ["O", 0.9032, 0.9778, 0.7382], ["O", 0.3751, 0.8765, 0.4359], ["Zr", 0.4217, 0.6323, 0.7675], ["Ta", 0.3355, 0.4331, 0.9227], ["O", 0.2294, 0.9711, 0.5076], ["Ta", 0.361, 0.9904, 0.5428], ["O", 0.747, 0.0864, 0.5258], ["Zr", 0.8095, 0.6938, 0.9155], ["O", 0.8836, 0.1973, 0.5944], ["O", 0.5004, 0.6852, 0.6532], ["O", 0.3042, 0.5393, 0.7357], ["O", 0.8454, 0.8559, 0.4358], ["Ta", 0.7414, 0.2514, 0.9535], ["O", 0.9707, 0.8933, 0.8073], ["O", 0.4952, 0.2145, 0.7498], ["O", 0.5734, 0.704, 0.7397], ["O", 0.6819, 0.2335, 0.6891], ["O", 0.2398, 0.1576, 0.546], ["O", 0.5964, 0.3045, 0.5248], ["O", 0.5365, 0.925, 0.6475], ["O", 0.9018, 0.3284, 0.6555], ["O", 0.7057, 0.2196, 0.4597], ["O", 0.5398, 0.7622, 0.5855], ["O", 0.0866, 0.1441, 0.6551], ["O", 0.1422, 0.7171, 0.8783], ["O", 0.8122, 0.0491, 0.85], ["O", 0.3128, 0.8373, 0.6745], ["O", 0.3824, 0.3678, 0.9854], ["O", 0.0907, 0.1565, 0.9706], ["Ta", 0.6527, 0.2493, 0.7443], ["O", 0.6875, 0.4151, 0.9623], ["O", 0.7658, 0.1467, 0.7618], ["Zr", 0.6078, 0.5035, 0.9133], ["O", 0.2492, 0.0101, 0.9369], ["O", 0.2601, 0.2842, 0.9173], ["O", 0.947, 0.6978, 0.9492], ["O", 0.2211, 0.6641, 0.4436], ["O", 0.2014, 0.4664, 0.8025], ["O", 0.4848, 0.3518, 0.9031], ["O", 0.1487, 0.8121, 0.9524], ["Ta", 0.1145, 0.0888, 0.4993], ["O", 0.9835, 0.2054, 0.7207], ["Zr", 0.9203, 0.2895, 0.771], ["O", 0.4308, 0.5608, 0.4648], ["O", 0.4908, 0.5531, 0.5466], ["Zr", 0.9113, 0.3848, 0.8782], ["O", 0.4028, 0.3408, 0.5847], ["O", 0.7509, 0.2749, 0.9007], ["O", 0.0141, 0.0119, 0.4641], ["O", 0.4205, 0.8464, 0.5252], ["O", 0.6781, 0.0964, 0.618], ["O", 0.3921, 0.8689, 0.9811], ["Ta", 0.6418, 0.687, 0.6239], ["O", 0.0498, 0.4866, 0.8695], ["O", 0.8841, 0.3017, 0.9768], ["O", 0.6166, 0.8993, 0.864], ["O", 0.848, 0.0567, 0.6622], ["O", 0.8589, 0.3736, 0.8219], ["O", 0.8111, 0.5183, 0.9027], ["O", 0.2427, 0.4059, 0.5216], ["Ta", 0.1962, 0.4178, 0.7491], ["Ta", 0.9037, 0.7367, 0.8046], ["Ta", 0.105, 0.035, 0.8214], ["Zr", 0.564, 0.4109, 0.5707], ["O", 0.9987, 0.2464, 0.897], ["O", 0.6167, 0.4376, 0.8563], ["O", 0.6433, 0.6599, 0.4374], ["O", 0.6341, 0.279, 0.8063], ["O", 0.6354, 0.6658, 0.8847], ["O", 0.7051, 0.9046, 0.7032], ["O", 0.2607, 0.2711, 0.7582], ["O", 0.3711, 0.0547, 0.7264], ["O", 0.0286, 0.4131, 0.7568], ["O", 0.0336, 0.6464, 0.8101], ["Ta", 0.6531, 0.7612, 0.8388], ["O", 0.1935, 0.8853, 0.8243], ["O", 0.0827, 0.9787, 0.8826], ["O", 0.7474, 0.8701, 0.9312], ["O", 0.6647, 0.5506, 0.5974], ["O", 0.5332, 0.5036, 0.7806], ["Ta", 0.5367, 0.2724, 0.8536], ["Zr", 0.1417, 0.159, 0.9122], ["Ta", 0.2595, 0.5269, 0.4747], ["O", 0.3465, 0.8523, 0.8795], ["Zr", 0.2637, 0.9228, 0.7244], ["Ta", 0.6991, 0.9592, 0.6487], ["O", 0.3503, 0.9498, 0.5952]]}, "structure_after_r2scan": {"lattice_angstrom": [[11.361, 0.0, 0.0], [0.0, 11.361, 0.0], [0.0, 0.0, 33.961]], "sites_fractional": [["Ge", 0.9516, 0.9568, 0.4185], ["Ge", 0.2465, 0.2616, 0.419], ["Ge", 0.9961, 0.4695, 0.4201], ["Ge", 0.2771, 0.7717, 0.4114], ["Ge", 0.4789, 0.9807, 0.417], ["Ge", 0.771, 0.283, 0.417], ["Ge", 0.5218, 0.5633, 0.4227], ["Ge", 0.7463, 0.7494, 0.4104], ["Ge", 0.1194, 0.3667, 0.3734], ["Ge", 0.3742, 0.1312, 0.3792], ["Ge", 0.1173, 0.8755, 0.3784], ["Ge", 0.3853, 0.635, 0.3714], ["Ge", 0.6201, 0.395, 0.3821], ["Ge", 0.8679, 0.1233, 0.3792], ["Ge", 0.6206, 0.8795, 0.3736], ["Ge", 0.8848, 0.6184, 0.3787], ["Ge", 0.9946, 0.2416, 0.3338], ["Ge", 0.2468, 0.0041, 0.3365], ["Ge", 0.0016, 0.7473, 0.335], ["Ge", 0.2511, 0.4995, 0.335], ["Ge", 0.5035, 0.2565, 0.3374], ["Ge", 0.749, 0.0039, 0.334], ["Ge", 0.5049, 0.7552, 0.3306], ["Ge", 0.751, 0.5014, 0.3359], ["Ge", 0.125, 0.125, 0.2927], ["Ge", 0.375, 0.375, 0.2927], ["Ge", 0.125, 0.625, 0.2927], ["Ge", 0.375, 0.875, 0.2927], ["Ge", 0.625, 0.125, 0.2927], ["Ge", 0.875, 0.375, 0.2927], ["Ge", 0.625, 0.625, 0.2927], ["Ge", 0.875, 0.875, 0.2927], ["Ge", 0.0, 0.0, 0.2509], ["Ge", 0.25, 0.25, 0.2509], ["Ge", 0.0, 0.5, 0.2509], ["Ge", 0.25, 0.75, 0.2509], ["Ge", 0.5, 0.0, 0.2509], ["Ge", 0.75, 0.25, 0.2509], ["Ge", 0.5, 0.5, 0.2509], ["Ge", 0.75, 0.75, 0.2509], ["Ge", 0.125, 0.375, 0.2091], ["Ge", 0.375, 0.125, 0.2091], ["Ge", 0.125, 0.875, 0.2091], ["Ge", 0.375, 0.625, 0.2091], ["Ge", 0.625, 0.375, 0.2091], ["Ge", 0.875, 0.125, 0.2091], ["Ge", 0.625, 0.875, 0.2091], ["Ge", 0.875, 0.625, 0.2091], ["Ge", 0.0, 0.25, 0.1673], ["Ge", 0.25, 0.0, 0.1673], ["Ge", 0.0, 0.75, 0.1673], ["Ge", 0.25, 0.5, 0.1673], ["Ge", 0.5, 0.25, 0.1673], ["Ge", 0.75, 0.0, 0.1673], ["Ge", 0.5, 0.75, 0.1673], ["Ge", 0.75, 0.5, 0.1673], ["Ge", 0.125, 0.125, 0.1254], ["Ge", 0.375, 0.375, 0.1254], ["Ge", 0.125, 0.625, 0.1254], ["Ge", 0.375, 0.875, 0.1254], ["Ge", 0.625, 0.125, 0.1254], ["Ge", 0.875, 0.375, 0.1254], ["Ge", 0.625, 0.625, 0.1254], ["Ge", 0.875, 0.875, 0.1254], ["Ge", 0.0008, 0.9982, 0.0832], ["Ge", 0.2515, 0.2416, 0.0835], ["Ge", 0.9985, 0.5003, 0.083], ["Ge", 0.2475, 0.7531, 0.0829], ["Ge", 0.503, 0.9995, 0.0803], ["Ge", 0.7522, 0.2498, 0.0838], ["Ge", 0.4943, 0.5069, 0.0869], ["Ge", 0.7598, 0.7429, 0.0805], ["Ge", 0.1138, 0.359, 0.0447], ["Ge", 0.3691, 0.1159, 0.0375], ["Ge", 0.1291, 0.8773, 0.0385], ["Ge", 0.3673, 0.6184, 0.0426], ["Ge", 0.6235, 0.3909, 0.0479], ["Ge", 0.8532, 0.0988, 0.0428], ["Ge", 0.644, 0.8777, 0.0367], ["Ge", 0.8973, 0.6307, 0.0351], ["Ge", 0.9901, 0.2212, 0.0066], ["Ge", 0.2675, 0.9741, 0.9886], ["Ge", 0.0137, 0.7791, 0.9856], ["Ge", 0.2617, 0.4636, 0.0077], ["Ge", 0.4881, 0.2712, 0.0101], ["Ge", 0.7758, 0.9456, 0.9808], ["Ge", 0.4799, 0.7666, 0.0053], ["Ge", 0.7278, 0.5272, 0.0007], ["O", 0.746, 0.3729, 0.7516], ["Ta", 0.968, 0.0468, 0.7001], ["O", 0.2907, 0.6661, 0.8184], ["O", 0.7387, 0.6227, 0.8108], ["Ta", 0.3973, 0.8092, 0.6307], ["Zr", 0.6956, 0.0157, 0.8939], ["Ta", 0.7587, 0.2177, 0.6389], ["O", 0.3251, 0.8032, 0.763], ["O", 0.1698, 0.1466, 0.8504], ["Zr", 0.8188, 0.9968, 0.7948], ["O", 0.7668, 0.0801, 0.9501], ["Ta", 0.1793, 0.8556, 0.9007], ["O", 0.1866, 0.1771, 0.4593], ["O", 0.274, 0.6253, 0.5196], ["O", 0.3161, 0.6985, 0.5948], ["O", 0.5457, 0.0449, 0.4593], ["Ta", 0.246, 0.3079, 0.5636], ["O", 0.0921, 0.9384, 0.7026], ["O", 0.5669, 0.1275, 0.8781], ["Ta", 0.3452, 0.1299, 0.7763], ["O", 0.3963, 0.9912, 0.8073], ["Ta", 0.1579, 0.5704, 0.8457], ["O", 0.4939, 0.7406, 0.8162], ["O", 0.3089, 0.3857, 0.442], ["O", 0.9628, 0.1285, 0.8028], ["Ta", 0.8961, 0.1177, 0.5454], ["Ta", 0.6154, 0.1459, 0.4988], ["Ta", 0.058, 0.295, 0.654], ["O", 0.3951, 0.227, 0.8243], ["O", 0.279, 0.502, 0.8786], ["O", 0.6652, 0.3173, 0.6117], ["O", 0.823, 0.7574, 0.8606], ["O", 0.452, 0.5432, 0.9376], ["O", 0.7121, 0.6669, 0.6801], ["Ta", 0.3431, 0.839, 0.8246], ["O", 0.8835, 0.3729, 0.4378], ["O", 0.0914, 0.4884, 0.461], ["O", 0.0081, 0.0048, 0.5444], ["O", 0.4792, 0.0852, 0.5313], ["Ta", 0.4025, 0.6802, 0.5483], ["O", 0.8539, 0.7082, 0.7513], ["O", 0.2166, 0.5033, 0.96], ["O", 0.9262, 0.9127, 0.9846], ["O", 0.1862, 0.0433, 0.7772], ["Zr", 0.6761, 0.457, 0.8034], ["O", 0.132, 0.3334, 0.6042], ["O", 0.7214, 0.845, 0.7934], ["O", 0.5817, 0.2067, 0.9737], ["O", 0.7371, 0.8194, 0.6209], ["Ta", 0.7043, 0.7493, 0.7274], ["O", 0.1397, 0.3754, 0.6925], ["O", 0.994, 0.2122, 0.5153], ["O", 0.6793, 0.6342, 0.9651], ["O", 0.8896, 0.9709, 0.7398], ["O", 0.3751, 0.8747, 0.4349], ["Zr", 0.4067, 0.6262, 0.7693], ["Ta", 0.3272, 0.4283, 0.9242], ["O", 0.2268, 0.9644, 0.5062], ["Ta", 0.3602, 0.9763, 0.5397], ["O", 0.7459, 0.0741, 0.5231], ["Zr", 0.7964, 0.6941, 0.9187], ["O", 0.8757, 0.181, 0.5945], ["O", 0.4838, 0.6747, 0.6542], ["O", 0.2914, 0.5341, 0.7361], ["O", 0.8416, 0.8556, 0.4358], ["Ta", 0.7355, 0.2514, 0.955], ["O", 0.959, 0.8864, 0.8089], ["O", 0.4853, 0.1992, 0.7507], ["O", 0.5571, 0.7034, 0.7423], ["O", 0.6767, 0.2211, 0.6897], ["O", 0.2316, 0.1541, 0.5445], ["O", 0.5955, 0.2912, 0.5269], ["O", 0.5253, 0.912, 0.6474], ["O", 0.8938, 0.3182, 0.6549], ["O", 0.7034, 0.2237, 0.4599], ["O", 0.5334, 0.7512, 0.5868], ["O", 0.0778, 0.1382, 0.6581], ["O", 0.1338, 0.7105, 0.8796], ["O", 0.8019, 0.0394, 0.8522], ["O", 0.2988, 0.8311, 0.6727], ["O", 0.3767, 0.3647, 0.987], ["O", 0.0817, 0.1523, 0.9726], ["Ta", 0.6414, 0.2394, 0.7446], ["O", 0.6805, 0.4148, 0.964], ["O", 0.7495, 0.1362, 0.7639], ["Zr", 0.6008, 0.4949, 0.914], ["O", 0.2418, 0.007, 0.9379], ["O", 0.2477, 0.2808, 0.9198], ["O", 0.9383, 0.6947, 0.9492], ["O", 0.2226, 0.6643, 0.4442], ["O", 0.193, 0.4625, 0.8034], ["O", 0.4737, 0.3449, 0.9037], ["O", 0.1389, 0.8076, 0.952], ["Ta", 0.1135, 0.0864, 0.4983], ["O", 0.9676, 0.1958, 0.7236], ["Zr", 0.9079, 0.2842, 0.7728], ["O", 0.4298, 0.5579, 0.4646], ["O", 0.4908, 0.542, 0.5462], ["Zr", 0.8993, 0.3826, 0.8799], ["O", 0.3953, 0.3312, 0.5845], ["O", 0.7384, 0.2802, 0.9023], ["O", 0.0108, 0.0092, 0.4639], ["O", 0.4243, 0.8338, 0.5233], ["O", 0.6693, 0.0833, 0.6186], ["O", 0.3878, 0.868, 0.9827], ["Ta", 0.6292, 0.6758, 0.6274], ["O", 0.0404, 0.48, 0.8706], ["O", 0.8767, 0.3014, 0.9791], ["O", 0.6062, 0.8916, 0.8658], ["O", 0.8394, 0.0442, 0.663], ["O", 0.8456, 0.3685, 0.8236], ["O", 0.8006, 0.5178, 0.9041], ["O", 0.2357, 0.4028, 0.5211], ["Ta", 0.1854, 0.4115, 0.75], ["Ta", 0.8921, 0.7299, 0.8064], ["Ta", 0.0916, 0.0325, 0.8246], ["Zr", 0.5566, 0.3975, 0.5714], ["O", 0.9849, 0.2443, 0.8999], ["O", 0.6031, 0.4326, 0.8563], ["O", 0.6412, 0.6602, 0.4377], ["O", 0.6196, 0.275, 0.8063], ["O", 0.6226, 0.6593, 0.8863], ["O", 0.6908, 0.9, 0.705], ["O", 0.2519, 0.2657, 0.7591], ["O", 0.353, 0.0469, 0.7268], ["O", 0.0182, 0.4055, 0.7592], ["O", 0.0225, 0.6408, 0.8121], ["Ta", 0.641, 0.7531, 0.8407], ["O", 0.1844, 0.8836, 0.8299], ["O", 0.0701, 0.9774, 0.8849], ["O", 0.7343, 0.8686, 0.9351], ["O", 0.6507, 0.5372, 0.6025], ["O", 0.5202, 0.4977, 0.7808], ["Ta", 0.5245, 0.2667, 0.8541], ["Zr", 0.129, 0.156, 0.9145], ["Ta", 0.2568, 0.5235, 0.4732], ["O", 0.34, 0.8441, 0.8815], ["Zr", 0.2526, 0.9112, 0.7236], ["Ta", 0.6874, 0.947, 0.6497], ["O", 0.3458, 0.9381, 0.5926]]}, "definitions": "The barrier for holes is the channel's valence edge less the insulator's, and that for electrons is the insulator's conduction edge less the channel's. By our own rule, the glass's valence edge passes over one filled level for every 20 anions, which in oxides usually puts it 0.2 to 0.7 eV under the highest, and with nitrogen can put it further. Its conduction edge passes over up to as many empty levels that are spread over fewer than ten atoms.", "run_times": ["r²SCAN and HSE06 on the channel's crystal in our DFT code (8 atoms): 44 s on 16 vCPUs (Intel Xeon).", "melt, quench and vibrations of the glass with PET-MAD, 6 runs (97 atoms): 1,960 to 2,048 s each on 4 vCPUs (AMD EPYC).", "r²SCAN relaxation of the glass in our DFT code, 6 runs (97 atoms): 258 to 1,275 s each on 16 vCPUs (AMD EPYC, Intel Xeon).", "levels of the glass in our DFT code, once with HSE06 and twice with dielectric-dependent PBE0, 6 runs (97 atoms): 197 to 772 s each on 16 vCPUs (AMD EPYC, Intel Xeon).", "melt and quench of the insulator on the channel with PET-MAD, 10 runs (228 atoms): 1,030 to 2,503 s each on 16 vCPUs (AMD EPYC).", "r²SCAN relaxation of the stack in our DFT code, 10 runs (228 atoms): 184 to 448 s each on 16 vCPUs (AMD EPYC, Intel Xeon)."]}